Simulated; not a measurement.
{"formula": "La2RhZn5", "space_group": "Cmcm", "property": "plasma frequency and Fermi velocity", "method": {"name": "r²SCAN", "program": "The DFT code and BoltzTraP2 26.3.1", "known_error": "In our tests on 28 metals, its plasma frequencies missed the measured ones by 13% in the median and were mostly too high, most of all in the magnets Fe and FeSn, at 1.7 and 2.6 times the measured."}, "notes": ["BoltzTraP2 interpolated the bands from 2024 irreducible k-points. The sums over the Fermi surface are at 300 K, without spin–orbit coupling. The plasma frequency is Drude's, unscreened. All electrons are taken to have one mean free path λ, which isn't calculated. Correlations that make electrons heavier are left out."], "structure": {"cell": {"a": 4.326, "b": 16.317, "c": 9.08}, "sites": [["La", "4a", 0, 0, 0], ["La", "4c", 0, 0.1885, 0.25], ["Rh", "4c", 0, 0.5587, 0.25], ["Zn", "4c", 0, 0.4025, 0.25], ["Zn", "8f", 0, 0.1891, 0.6123], ["Zn", "8f", 0, 0.3478, 0.5137]], "relaxed_in": "r²SCAN", "starting_structure": "a calculated one from the Alexandria database"}, "values": {"plasma_frequency_eV": 3.06, "rms_fermi_velocity_1e5_m_per_s": 3.38, "resistivity_times_mean_free_path_1e-16_ohm_m2": 19.6, "lowest_plasma_frequency_eV": 2.29, "highest_plasma_frequency_eV": 3.6, "resistivity_times_mean_free_path_along_best_axis_1e-16_ohm_m2": 15.5, "resistivity_times_mean_free_path_along_worst_axis_1e-16_ohm_m2": 32.2}, "ground_state": {"method": "r²SCAN", "program": "dft", "energy_above_hull_meV_per_atom": 67, "magnetic_order": "none"}, "notes_on_the_results": {"notes": ["The plasma frequency is 3.60 eV along a, 3.14 along c and 2.29 along b, with a root mean square of 3.06. On their own k-mesh, these sums have 0.63 states per eV and atom at the Fermi level.", "The resistivity times λ is 15.5 × 10⁻¹⁶ Ω m² along a, 17.4 along c and 32.2 along b, with a harmonic mean of 19.6."]}, "run_times": {"this_property": ["r²SCAN single point with band energies, 10 runs (16 atoms, 160 k-points): from 16 s (bands at 64 k-points) to 2.8 min (bands at 833 k-points) on 16 vCPUs, summing to 10 min.", "BoltzTraP2, band interpolation and Boltzmann transport, 5 runs (16 atoms, 11 bands): from 3 s (64 irreducible k-points) to 24 s (2,024 irreducible k-points) on 4 vCPUs (AMD EPYC), summing to 41 s.", "Together these used 2.7 vCPU-hours."]}}